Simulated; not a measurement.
{"formula": "K3TlBe2F8", "space_group": "P-3m1", "property": "relaxed structure and formation energy", "method": {"name": "r²SCAN", "program": "our DFT code", "known_error": "On oxides and halides in our tests, it missed measured formation enthalpies by 0.07 eV per atom and volumes by 1% on average. Its competing phases and elements may have used any of our builds. Put on one zero, their energies agreed within 0.13 meV per atom in nine of ten, but about one magnetic run in fifty ended in another state."}, "notes": ["A learned potential took the relaxation's first steps, and DFT finished it. No distortion of lower symmetry was looked for, except any that an order of spins or orbitals brings, so the crystal may be unstable against one.", "The values with spin–orbit coupling rest on a further run, with no atom moved. All the others leave it out. In our tests on six compounds, our DFT code and VASP differed by 0.01 eV per atom on average in the coupling's effect on the formation energy.", "The hull is built from a list of measured and predicted phases of these elements, in the same method. Most of those were relaxed by a learned potential and then loosely by DFT, which in a few left the potential's cell as it was.", "Without spin–orbit coupling, which lowers free atoms of Tl, Pb, Bi and Po, the cohesive energy is too high.", "A label such as K1 counts that element's sites, in the structure's order.", "The formation energy is relative to bcc K, hcp Tl, hcp Be and F₂ molecules.", "Our list of phases has no other structure of this formula, so none was compared.", "Without spin–orbit coupling, the gap in r²SCAN of a halide of Tl or Pb is typically about 10% too narrow.", "With spin–orbit coupling a gap in r²SCAN is usually too narrow, so it needn't be nearer the real one than the gap without."], "values": {"formation_energy_eV_per_atom": -3.092, "energy_above_hull_meV_per_atom": 59, "cohesive_energy_eV_per_atom": 4.47, "band_gap_eV": 4.98, "gap_is_direct": false, "least_direct_gap_eV": 5.0, "density_g_per_cm3": 3.52, "volume_Å3_per_atom": 16.58, "magnetic_order": "none", "formation_energy_with_spin_orbit_eV_per_atom": -3.078, "band_gap_with_spin_orbit_eV": 4.76, "least_direct_gap_with_spin_orbit_eV": 4.79, "dimensions_of_bonding": 3, "is_polar": false, "nearest_neighbours_Å": {"Be–F": 1.52, "K–F": 2.45, "Tl–F": 2.7}, "neighbours": {"K1": "12 F (6 at 2.87 and 6 at 3.23 Å)", "K2": "7 F (1 at 2.45 and 6 at 2.79 Å)", "Tl": "6 F at 2.70 Å", "Be": "4 F (1 at 1.52 and 3 at 1.56 Å) [BeF₄ tetrahedron]", "F1": "1 Be at 1.52 Å and 4 K (1 at 2.45 and 3 at 3.23 Å)", "F2": "1 Be at 1.56 Å, 1 Tl at 2.70 Å and 3 K (2 at 2.79 and 1 at 2.87 Å)"}, "shortest_distances_of_other_pairs_Å": {"K–Be": 3.27, "K–Tl": 3.82, "K–K": 3.93}, "lowest_mixture_of_other_formulas": [{"formula": "K2BeF4", "space_group": "Pnma", "share_of_atoms": 0.75, "formation_energy_eV_per_atom": -3.322, "structure_is_from": "the Materials Project"}, {"formula": "Tl2BeF4", "space_group": "Pnma", "share_of_atoms": 0.25, "formation_energy_eV_per_atom": -2.64, "structure_is_from": "the Materials Project"}], "energy_above_that_mixture_meV_per_atom": 59}, "structure": {"cell": {"a": 5.581, "c": 8.605}, "sites": [["K", "1a", 0, 0, 0], ["K", "2d", "1/3", "2/3", 0.2613], ["Tl", "1b", 0, 0, 0.5], ["Be", "2d", "1/3", "2/3", 0.8001], ["F", "2d", "1/3", "2/3", 0.977], ["F", "6i", 0.1822, 0.8178, 0.7372]], "relaxed_in": "r²SCAN", "before_relaxation": {"source": "a calculated one from the Alexandria database", "space_group": "P-3m1", "cell": {"a": 5.737, "c": 8.65}, "sites": [["K", "1a", 0, 0, 0], ["K", "2d", "1/3", "2/3", 0.2606], ["Tl", "1b", 0, 0, 0.5], ["Be", "2d", "1/3", "2/3", 0.7969], ["F", "2d", "1/3", "2/3", 0.9748], ["F", "6i", 0.1844, 0.8156, 0.7342]]}}, "notes_on_the_results": {"notes": ["Through its 6 F, Tl shares corners with 6 Be. Through its 4 F, Be shares corners with 3 Tl. That count leaves out K.", "No moments survive from a start with parallel spins.", "The band gap is indirect, from H to M. The least direct gap lies at M."]}, "run_times": {"relaxation_and_ground_state": ["The learned potential PET-MAD, first guess at the structure, which DFT may not use (14 atoms): 12 s on 4 vCPUs (Intel Xeon).", "Our DFT code, r²SCAN single point, 3 runs (14 atoms): from 6 s (36 k-points) to 16 s (240 k-points) on 4 vCPUs (Intel Xeon), summing to 33 s.", "Our DFT code, r²SCAN relaxation (14 atoms, 48 k-points, 6 steps): 13 s on 4 vCPUs (Intel Xeon).", "Our DFT code, r²SCAN single point with band energies, 2 runs (14 atoms, 48 k-points): 10 s (bands at 18 k-points) and 14 s (bands at 39 k-points) on 4 vCPUs (Intel Xeon).", "Our DFT code, r²SCAN+SOC single point with band energies, 2 runs (14 atoms, 36 k-points): 10 s (with a search for the band edges over many further k-points) and 12 s (bands at 10 k-points) on 16 vCPUs (Intel Xeon).", "Together these used 11 vCPU-minutes."]}}